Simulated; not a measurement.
{"formula": "K6Si2O7", "space_group": "P2_1/c", "property": "effective masses", "method": {"name": "r²SCAN without spin–orbit coupling or phonons, as the bare bands' conductivity masses, averaged over each edge's carriers at 300 K", "program": "The DFT code and BoltzTraP2 26.3.1", "known_error": "We have no test on bands as narrow as its holes', whose masses depend strongly on the functional, and whose real carriers often hop as small polarons, while in our tests the electrons' masses of 12 semiconductors were 8% off HSE06's."}, "notes": ["A carrier's mass is the harmonic mean over directions.", "The distance to the next band is the least at one k-point, among the states within 0.1 eV of the edge.", "Values are capped at 50 mₑ. A heavier mass is only rough, and the interpolation's noise can make it far too light.", "The remaining notes are on the crystal's structure and ground state.", "The gap in r²SCAN is typically 20 to 30% too narrow, by our tests."], "values": {"electron_mass_mₑ": 0.5, "electron_masses_by_direction_mₑ": {"at 18° from the normal to the bc plane": 0.48, "at 18° from c": 0.5, "along b": 0.52}, "electron_density_of_states_mass_mₑ": 0.49, "effective_density_of_conduction_states_at_300_K_per_cm3": 8.6e+18, "conduction_bottom_at": "Γ", "distance_to_the_next_conduction_band_eV": 1.54, "hole_mass_mₑ": 12, "hole_masses_by_direction_mₑ": {"at 3° from c": 7.9, "along b": 9.9, "at 3° from the normal to the bc plane": "over 50"}, "hole_density_of_states_mass_mₑ": 13, "effective_density_of_valence_states_at_300_K_per_cm3": 1.1e+21, "valence_top_at": "Γ", "distance_to_the_next_valence_band_eV": 0.0}, "structure": {"cell": {"a": 6.436, "b": 8.87, "c": 10.855, "beta": 124.88}, "sites": [["K", "4e", 0.1028, 0.2179, 0.2224], ["K", "4e", 0.2931, 0.5262, 0.0454], ["K", "4e", 0.4708, 0.149, 0.0857], ["Si", "4e", 0.174, 0.636, 0.6263], ["O", "2a", 0, 0, 0], ["O", "4e", 0.0054, 0.2147, 0.4346], ["O", "4e", 0.2391, 0.5818, 0.7878], ["O", "4e", 0.4279, 0.6589, 0.6287]], "relaxed_in": "r²SCAN", "starting_structure": "a measured one from the Crystallography Open Database"}, "ground_state": {"method": "r²SCAN", "program": "dft", "energy_above_hull_meV_per_atom": 0, "magnetic_order": "none"}, "notes_on_the_results": {"notes": ["Holes, whose edge lies at Γ: 7.89 mₑ at 3° from c, 9.86 along b and 54 at 3° from the normal to the bc plane, with a harmonic mean of 12.2. Their density-of-states mass, with all bands and valleys, is 12.6 mₑ. At the edge's own wavevector, the next band lies 0.10 eV lower. Among the states within 0.1 eV of the edge, that vertical distance falls to zero."]}, "run_times": {"this_property": ["r²SCAN single point with band energies, 5 runs (30 atoms, 24 k-points): from 16 s (bands at 38 k-points) to 53 s (bands at 320 k-points) on 16 vCPUs (AMD EPYC), summing to 3.2 min.", "r²SCAN single point with band energies (30 atoms, 24 k-points, bands at 1 k-point): 21 s on 4 vCPUs (AMD EPYC).", "BoltzTraP2, band interpolation and Boltzmann transport (30 atoms, 9 bands, 446 irreducible k-points): 4 s on 4 vCPUs (AMD EPYC).", "Together these used 54 vCPU-minutes."]}}